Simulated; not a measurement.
{"material": "amorphous Nb₀.₇Ti₀.₃O₂.₃₅ on 4H-SiC", "family": "amorphous insulators on GaN and silicon carbide", "design": {"channel": "4H-SiC", "host": "Nb", "guest": "Ti", "share": 0.3, "nitrogen": 0}, "what": "one cell of amorphous Nb₀.₇Ti₀.₃O₂.₃₅", "formula": "Nb22Ti9O73", "method": "Quenched from the melt with the learned potential PET-MAD, which also gave the vibrations, and relaxed with its cell in r²SCAN (our DFT code). The gap with vibrations is from one snapshot, so its difference from the gap at rest is noisy. A gap is at Γ. It passes over one filled level for every 20 anions, and up to as many empty ones that are spread over fewer than ten atoms. The optical permittivity is from r²SCAN in VASP.", "check_against_measurements": {"summary": "Barriers for holes were compared with 18 photoemission values from three groups, mostly of simple oxides on GaN. A change of insulator within one group's values was 0.63 eV off, against 1.03 eV for predicting no change, but among the metal oxides alone it was hardly better than predicting no change. Barriers for electrons failed the same check (1.6 eV off, no better than no change), and oxynitrides, the interface's own dipole and the other properties are unchecked.", "properties": {"barrier for holes": {"bar": "missed, with an error in a change of 0.63 eV, where 0.5 was allowed and predicting no change gives 1.03", "least_change_taken_as_resolved": "0.65 eV"}}, "failed": {"barrier for electrons": "an error in a change of 1.63 eV, against a bar of 0.50 and 1.60 for predicting no change"}}, "known_limit": "Against 12 measured cases on GaN and SiC, ten of this method's conduction edges were within about 0.8 eV, as often high as low. MgO's was about 3 eV too low, and that of an oxide of Al and Ti 1.5 eV too high. So a change in the barrier for electrons between insulators was no better than predicting none.", "caveats": ["By our own rule, a cell is partly crystallised if its cations' strongest Bragg peak is over half a perfect crystal's. Glassy ones have 0.15 to 0.4 of it, and some lie between.", "The hybrid's gaps of these glasses can miss those of real films by about 2 eV either way. Silica's is 9.9 eV against a measured 8.9 (Afanas'ev and Stesmans, 2000), and MgO's barriers on GaN are 2.3 eV for holes and 0.1 for electrons, against a measured 1.2 and 2.8 (Supardan and colleagues, 2019)."], "quench_ps": 13.8, "partly_crystallised": false, "density_g_cm3": 3.221, "optical_permittivity_zz": 3.619, "gap_ev": {"r2scan": 3.462, "hse06": 4.519, "dielectric_dependent_pbe0": 5.527, "dielectric_dependent_pbe0_with_vibrations": 5.137}, "cations": {"Nb": {"anions_around": 5.636, "median_bond_angstrom": 1.971}, "Ti": {"anions_around": 5.222, "median_bond_angstrom": 1.914}}, "largest_force_left_ev_angstrom": 0.044, "structure_from_learned_potential": {"lattice_angstrom": [[12.501, 0.0, 0.0], [0.0, 12.501, 0.0], [0.0, 0.0, 12.501]], "sites_fractional": [["O", 0.6717, 0.9847, 0.6708], ["O", 0.76, 0.6427, 0.8839], ["O", 0.7226, 0.3995, 0.9972], ["O", 0.7561, 0.4633, 0.5829], ["O", 0.177, 0.0364, 0.4405], ["O", 0.9864, 0.4662, 0.3226], ["O", 0.1043, 0.0849, 0.2226], ["O", 0.5244, 0.168, 0.299], ["Nb", 0.3581, 0.2561, 0.616], ["O", 0.611, 0.2137, 0.056], ["Nb", 0.4403, 0.6057, 0.1743], ["O", 0.5036, 0.3723, 0.9385], ["O", 0.8736, 0.8008, 0.7433], ["Ti", 0.779, 0.6947, 0.7377], ["O", 0.8038, 0.7228, 0.2842], ["O", 0.3267, 0.4969, 0.1219], ["Nb", 0.3024, 0.3575, 0.157], ["O", 0.3419, 0.7269, 0.1291], ["O", 0.3273, 0.1813, 0.2597], ["O", 0.4752, 0.1529, 0.6775], ["Nb", 0.6847, 0.4159, 0.3076], ["Nb", 0.8007, 0.0649, 0.9821], ["Nb", 0.427, 0.2837, 0.3664], ["O", 0.3994, 0.9932, 0.3785], ["O", 0.8205, 0.2014, 0.9367], ["O", 0.0281, 0.4048, 0.7047], ["Nb", 0.3969, 0.2691, 0.9118], ["O", 0.7469, 0.0582, 0.1215], ["O", 0.4479, 0.3179, 0.1425], ["O", 0.5218, 0.0425, 0.1391], ["Nb", 0.0781, 0.1209, 0.3672], ["O", 0.9471, 0.0641, 0.3868], ["O", 0.322, 0.3749, 0.3122], ["O", 0.5614, 0.7092, 0.2013], ["O", 0.3855, 0.9441, 0.593], ["O", 0.0491, 0.9331, 0.8031], ["Nb", 0.653, 0.94, 0.7984], ["O", 0.7405, 0.1289, 0.3007], ["O", 0.6581, 0.5698, 0.3753], ["Nb", 0.0335, 0.9826, 0.121], ["O", 0.431, 0.3421, 0.5197], ["O", 0.1317, 0.053, 0.9989], ["O", 0.6532, 0.0526, 0.9225], ["Ti", 0.7409, 0.5839, 0.5038], ["Nb", 0.4032, 0.0303, 0.7117], ["Nb", 0.6941, 0.6464, 0.229], ["Nb", 0.0107, 0.273, 0.1125], ["O", 0.869, 0.6035, 0.4466], ["O", 0.3698, 0.1741, 0.4672], ["O", 0.5212, 0.6476, 0.9777], ["Ti", 0.4071, 0.0637, 0.2515], ["O", 0.6731, 0.3074, 0.2034], ["Nb", 0.5892, 0.3623, 0.0666], ["Ti", 0.8678, 0.0966, 0.2512], ["O", 0.8808, 0.5829, 0.7126], ["O", 0.4417, 0.1307, 0.936], ["O", 0.3565, 0.2969, 0.7713], ["O", 0.3974, 0.921, 0.0046], ["O", 0.7949, 0.3583, 0.3838], ["O", 0.5673, 0.4961, 0.1579], ["O", 0.9525, 0.2343, 0.277], ["O", 0.8968, 0.3632, 0.1111], ["Ti", 0.9451, 0.3474, 0.3843], ["Nb", 0.8791, 0.6345, 0.0047], ["O", 0.0065, 0.291, 0.9638], ["O", 0.9235, 0.9571, 0.2154], ["O", 0.2161, 0.8482, 0.9418], ["O", 0.9383, 0.3651, 0.5355], ["O", 0.0472, 0.1776, 0.6599], ["Nb", 0.8617, 0.3594, 0.9472], ["O", 0.2865, 0.2977, 0.0031], ["O", 0.8052, 0.9563, 0.8568], ["O", 0.411, 0.5926, 0.3053], ["O", 0.6535, 0.7824, 0.7994], ["O", 0.0449, 0.6963, 0.3305], ["O", 0.9394, 0.6259, 0.1391], ["O", 0.5511, 0.3721, 0.362], ["Ti", 0.3174, 0.0349, 0.4896], ["O", 0.933, 0.963, 0.9958], ["O", 0.2251, 0.3253, 0.5988], ["Nb", 0.6344, 0.726, 0.9557], ["O", 0.0768, 0.2599, 0.4374], ["Ti", 0.5133, 0.0044, 0.9953], ["O", 0.2849, 0.1146, 0.6249], ["O", 0.1288, 0.8695, 0.1286], ["O", 0.317, 0.9582, 0.19], ["O", 0.1447, 0.3252, 0.1606], ["O", 0.9213, 0.504, 0.9458], ["Nb", 0.1697, 0.9732, 0.8831], ["Nb", 0.2863, 0.8558, 0.0897], ["Ti", 0.9298, 0.8714, 0.8582], ["Nb", 0.8807, 0.4416, 0.6748], ["O", 0.9499, 0.7495, 0.9434], ["Nb", 0.0748, 0.2992, 0.6028], ["O", 0.2836, 0.0322, 0.8103], ["O", 0.8286, 0.3694, 0.7944], ["O", 0.7383, 0.6835, 0.0741], ["O", 0.6031, 0.8678, 0.9886], ["O", 0.7143, 0.6822, 0.6076], ["Nb", 0.9374, 0.6186, 0.3039], ["O", 0.9377, 0.1317, 0.1063], ["Ti", 0.6331, 0.1519, 0.1938], ["O", 0.4979, 0.9601, 0.8128], ["O", 0.7697, 0.5127, 0.2171]]}, "structure_after_r2scan": {"lattice_angstrom": [[12.664, 0.195, -0.087], [0.195, 12.286, 0.457], [-0.087, 0.457, 12.092]], "sites_fractional": [["O", 0.6752, 0.0164, 0.6461], ["O", 0.7647, 0.6459, 0.8706], ["O", 0.7252, 0.4045, 0.0021], ["O", 0.7534, 0.4559, 0.5907], ["O", 0.192, 0.0233, 0.4537], ["O", 0.9877, 0.4501, 0.3358], ["O", 0.0929, 0.0836, 0.2236], ["O", 0.5247, 0.1513, 0.2955], ["Nb", 0.3544, 0.2778, 0.6044], ["O", 0.5986, 0.2151, 0.0584], ["Nb", 0.4313, 0.6117, 0.1539], ["O", 0.5032, 0.3824, 0.9432], ["O", 0.8778, 0.8155, 0.7238], ["Ti", 0.7864, 0.7068, 0.7212], ["O", 0.7913, 0.7042, 0.2806], ["O", 0.3285, 0.4989, 0.0995], ["Nb", 0.3027, 0.3581, 0.1504], ["O", 0.3361, 0.7349, 0.0977], ["O", 0.3267, 0.1784, 0.2523], ["O", 0.467, 0.1745, 0.6826], ["Nb", 0.6947, 0.3923, 0.3239], ["Nb", 0.7925, 0.0574, 0.9817], ["Nb", 0.4289, 0.2849, 0.3499], ["O", 0.3991, 0.9844, 0.3858], ["O", 0.8164, 0.2022, 0.9433], ["O", 0.0369, 0.402, 0.7183], ["Nb", 0.4062, 0.2817, 0.8981], ["O", 0.7198, 0.0304, 0.1076], ["O", 0.4503, 0.3258, 0.1754], ["O", 0.5162, 0.0335, 0.1356], ["Nb", 0.0833, 0.1051, 0.3823], ["O", 0.9633, 0.0368, 0.4146], ["O", 0.305, 0.3718, 0.3074], ["O", 0.5565, 0.7057, 0.1904], ["O", 0.38, 0.9579, 0.6279], ["O", 0.0361, 0.9641, 0.799], ["Nb", 0.6571, 0.9585, 0.7763], ["O", 0.7462, 0.1035, 0.2965], ["O", 0.6552, 0.5491, 0.3772], ["Nb", 0.0216, 0.97, 0.126], ["O", 0.4093, 0.3678, 0.497], ["O", 0.0925, 0.0932, 0.0089], ["O", 0.6537, 0.0645, 0.9002], ["Ti", 0.7372, 0.5808, 0.5038], ["Nb", 0.3913, 0.0593, 0.7401], ["Nb", 0.6844, 0.6312, 0.222], ["Nb", 0.0288, 0.2355, 0.1136], ["O", 0.8682, 0.5856, 0.455], ["O", 0.3907, 0.1781, 0.4676], ["O", 0.5234, 0.6547, 0.9563], ["Ti", 0.4056, 0.0564, 0.2496], ["O", 0.6748, 0.2978, 0.2084], ["Nb", 0.5992, 0.3712, 0.0698], ["Ti", 0.8789, 0.0777, 0.2762], ["O", 0.8862, 0.5902, 0.7005], ["O", 0.4566, 0.1386, 0.9083], ["O", 0.3604, 0.3328, 0.7568], ["O", 0.4037, 0.9316, 0.9862], ["O", 0.8044, 0.3232, 0.4028], ["O", 0.5658, 0.5023, 0.1487], ["O", 0.9658, 0.2178, 0.2944], ["O", 0.9074, 0.3321, 0.1178], ["Ti", 0.9522, 0.3255, 0.4018], ["Nb", 0.8796, 0.6304, 0.9975], ["O", 0.0113, 0.2836, 0.9602], ["O", 0.9287, 0.9353, 0.2376], ["O", 0.2012, 0.9194, 0.9284], ["O", 0.9439, 0.3428, 0.5598], ["O", 0.0856, 0.173, 0.7455], ["Nb", 0.8705, 0.3496, 0.9615], ["O", 0.3033, 0.29, 0.0024], ["O", 0.8043, 0.9601, 0.8493], ["O", 0.3975, 0.591, 0.288], ["O", 0.6609, 0.797, 0.7807], ["O", 0.0352, 0.6861, 0.333], ["O", 0.9338, 0.6173, 0.1407], ["O", 0.5617, 0.3495, 0.3744], ["Ti", 0.331, 0.0364, 0.5025], ["O", 0.9261, 0.9528, 0.0003], ["O", 0.2119, 0.3426, 0.5965], ["Nb", 0.6376, 0.7291, 0.9389], ["O", 0.0753, 0.2307, 0.472], ["Ti", 0.5258, 0.004, 0.9874], ["O", 0.2806, 0.1359, 0.6226], ["O", 0.1306, 0.8701, 0.1244], ["O", 0.3138, 0.9654, 0.1747], ["O", 0.1465, 0.3099, 0.1524], ["O", 0.9249, 0.4992, 0.9488], ["Nb", 0.1355, 0.0524, 0.8693], ["Nb", 0.2841, 0.8764, 0.0644], ["Ti", 0.9309, 0.8779, 0.8452], ["Nb", 0.886, 0.4445, 0.6755], ["O", 0.9533, 0.7463, 0.9337], ["Nb", 0.0829, 0.2875, 0.6376], ["O", 0.274, 0.0961, 0.8336], ["O", 0.8352, 0.3731, 0.7985], ["O", 0.736, 0.6703, 0.0642], ["O", 0.6128, 0.8699, 0.9826], ["O", 0.712, 0.6909, 0.5935], ["Nb", 0.9336, 0.6055, 0.3067], ["O", 0.9135, 0.1148, 0.1237], ["Ti", 0.6285, 0.1357, 0.1914], ["O", 0.5061, 0.9674, 0.8033], ["O", 0.7662, 0.4918, 0.2214]]}, "run_times": ["r²SCAN and HSE06 on the channel's crystal in our DFT code (8 atoms): 8 s on 16 vCPUs (Intel Xeon).", "melt, quench and vibrations of the glass with PET-MAD, 6 runs (104 atoms): 1,770 to 3,631 s each on 4 vCPUs (AMD EPYC).", "r²SCAN relaxation of the glass in our DFT code, 6 runs (104 atoms): 393 to 1,127 s each on 16 vCPUs (AMD EPYC, Intel Xeon).", "levels of the glass in our DFT code, once with HSE06 and twice with dielectric-dependent PBE0, 6 runs (104 atoms): 400 to 1,163 s each on 16 vCPUs (AMD EPYC, Intel Xeon).", "melt and quench of the insulator on the channel with PET-MAD, 10 runs (274 atoms): 1,018 to 2,851 s each on 16 vCPUs (AMD EPYC, Intel Xeon).", "r²SCAN relaxation of the stack in our DFT code, 10 runs (370 atoms): 325 to 964 s each on 16 vCPUs (Intel Xeon)."]}